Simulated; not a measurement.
{"reaction": "[Ru(H₂O)₆]³⁺ + C₃H₅NO₂S²⁻ ⇌ [Ru(C₃H₅NO₂S)(H₂O)₃]⁺ + 3 H₂O", "what": "Binding of C₃H₅NO₂S²⁻, to give Ru(III) with 1 × L-cysteinate, at a net charge of +1", "ligand": {"name": "L-cysteinate", "as_a_neutral_molecule": "C₃H₇NO₂S", "SMILES_without_its_movable_protons,_and_with_its_donors_numbered": "[NH2:1][C@@H](C[S-:4])C([O-:2])=[O:3]"}, "about": "An equilibrium in water at 25 °C and infinite dilution, of the sort that decides what wet etches, cleans and polishes dissolve and keep in solution. A complex here has one central atom, and is given in its lowest form found, with whatever number of bound waters that has. Ions and ligands are crossed to fill series, so many of these species would really precipitate, polymerise or react further, or form too slowly to be seen, and none of that is considered.", "series": ["Binding of C₃H₅NO₂S²⁻, to give M(III) with 1 × L-cysteinate, at a net charge of +1", "Binding of L, with a charge of −2, to give Ru(III) with 1 × L, at a net charge of +1", "Binding of C₃H₅NO₂S²⁻, to give Ru(III) with n × L-cysteinate, at a net charge of +3 − 2n"], "method": {"solvent": "There are two models of the water, both inside a continuum. The fuller one gives each solute 12 explicit outer waters, beyond any that are bound to its centre. The other has no outer waters. The continuum has no hydrogen bonds, and hydrates small or highly charged ions too weakly, so without outer waters a reaction that neutralises charge is often too favourable by many powers of ten.", "structures": "The learned potential OrbMol-v2, with a cheap continuum and corrections from DFT, searched the number of bound waters, the donors, the protons' places, the shape and the conformation. The lowest forms were then relaxed in B3LYP-D4 by PySCF, in C-PCM water with SMD's radii, with def2-SVP on H to F, def2-TZVP on heavier atoms (less the main groups' f functions), and diffuse functions on N, chalcogens and halogens. They were ranked by their free energy in ωB97M-V, the main method, less 8 kJ/mol for each bound water, which is our estimate of its gain from outer waters. The lowest was given outer waters, as were any close second and any likely form with one or two more bound waters, which may last only among outer ones. The lowest of those was then taken, by that method and the potential's vibrations, or by DFT's own where those were in doubt. It's used in every method. The model with no outer waters uses the form from which that cluster was begun, which needn't be its own lowest. Except under its clusters, a species is described below as it is with no outer waters.", "outer_waters": "The learned potential searched about 250 arrangements of the outer waters on that form, and B3LYP-D4 relaxed the whole of the likeliest cluster in which the solute keeps its protons and ligands. Its vibrations are from one-sided differences of DFT's forces, less the potential's estimate of their anharmonic error. A solute X has the chemical potential of X(H₂O)₁₂, less that of (H₂O)₁₂ at a twelfth of the liquid's concentration. One minimum so stands for the liquid's many arrangements. Bound waters may come off as it relaxes, which leaves more than 12 outer ones, and those further ones are subtracted at water's own chemical potential. The solute's conformation isn't searched again among the waters, so it may keep an inner hydrogen bond that they would really open. A free ligand, or an ion with only water's ligands, usually has the mean of two or three independent searches. Any CCSD(T) value with outer waters is ωB97M-V's, plus what CCSD(T) changes in the reaction without them, in which each proton is for this counted as H₃O⁺ less H₂O. There is none if a species has another form among the waters.", "free_energies": "All methods share the terms for nuclear motion: a rigid rotor with B3LYP-D4's unscaled harmonic vibrations, from differences of its forces, with Grimme's free-rotor entropy for modes under about 100 cm⁻¹. Small imaginary wavenumbers, which waters' nearly free turns often give, count as real. The terms include the spin's multiplicity and the symmetry number, which for a complex and its clusters is that of its donors on the nearest ideal polyhedron, halved if it's chiral and its ligand isn't. A linear complex has the whole molecule's, if that is larger. Other forms, conformers and orbital degeneracy aren't counted. Solutes are at 1 mol/L, and water is the pure liquid.", "energies": "Final energies are single points by PySCF, in the def2-TZVPD basis with density fitting, in SMD's continuum of water at 25 °C, with SMD18's radii for Br and I and at least 2 Å for each metal. Elements past Kr have def2's scalar-relativistic core potentials, and there is no other relativity, no spin–orbit coupling and no counterpoise correction. The second continuum is C-PCM, with 1.2 times the van der Waals radii (1.32 Å for H, and at least 2.4 Å for metals) and no surface tensions. The values in a vacuum are on the same structures. There most ions with two or more negative charges don't bind their last electrons, which only the basis holds in. Open shells are unrestricted. Several fillings of the centre's open shell were tried where its levels lie close.", "water": "With outer waters, a water molecule's chemical potential is the step from (H₂O)₁₂ to (H₂O)₁₃, by the means of about 16 searches of each. Without them, it's that of one molecule in the continuum, at 55.34 mol/L.", "properties": "Charges, spins and Wiberg's bond orders are of ωB97M-V's orbitals in SMD, in intrinsic atomic orbitals that are built on the free atoms' Hartree–Fock orbitals. The frontier levels are that calculation's too, where the lowest empty one is often a diffuse state, and the dipole is about the centre of mass.", "tests": "Of 464 species that were searched again with twice the starts, 13 came out over 14 kJ/mol lower with outer waters, which is 2.5 powers of ten in a constant, and 13 as much higher. The largest fall was 25 kJ/mol. Of 925 searches of outer waters on ions that had several, 1 ended over 25 kJ/mol above their middle one, or the lower of two. Such a stray is left out, but wouldn't be noticed in a complex with a ligand, which nearly always has only one. In 189 reactions with no outer waters, ωB97M-V/def2-QZVPPD was 2.9 kJ/mol from the main method on average (4.2% of their free energies' mean size). In 189 reactions with no outer waters, ωB97M-V by Psi4 was 0.9 kJ/mol from the main method on average (1.3% of their free energies' mean size).", "runs": "The runs below include those on rival forms, whose warnings needn't apply to the forms that are used."}, "results": [{"model": "with 12 outer waters", "equation": "[Ru(H₂O)₆]³⁺ + C₃H₅NO₂S²⁻ ⇌ [Ru(C₃H₅NO₂S)(H₂O)₃]⁺ + 3 H₂O", "known_error": "Against 553 binding constants that were measured, or follow from measured constants, ωB97M-V's values with 12 outer waters were 2.5 powers of ten off on average (50% of their mean size), with a mean error of +1.8. The other methods' average misses were: PBE0-D3(BJ) 3.3, r²SCAN-D4 2.9, CCSD(T) 2.5 (on 131). Between like-charged cases that differ only in the ion or the ligand, the 2741 changes were off by 67% of their measured mean size, and 92% of the 1754 of a power of ten or more had the right sign. Within one oxidation state, the 2708 changes were off by 67% of their measured mean size, and 92% of the 1736 of a power of ten or more had the right sign. The check of ωB97M-V, whose marks were 2 powers of ten, 50% and 85%, was missed. For the 172 with a ligand that we class, like this one, as binding by two donors, the mean error was +2.3, with a standard deviation of 1.8. For the 22 with this case's charges, the mean error was +1.6, with a standard deviation of 1.7. For the 2 with this ligand, the mean error was +4.0. Too few have this ion to give an error for those.", "scatter": "Independent searches of one solute's outer waters scatter by about 6 kJ/mol, which here is a standard deviation of about 1.3 in the value.", "log₁₀ K of binding": {"ωB97M-V": 29.3, "PBE0-D3(BJ)": 32.3, "r²SCAN-D4": 32.1}, "agreement": "The 3 methods agree in sign, and span 3.0, or 10% of ωB97M-V's value. They share the structures and the model of the water, whose errors aren't in that spread."}, {"model": "with no outer waters", "equation": "[Ru(H₂O)₆]³⁺ + C₃H₅NO₂S²⁻ ⇌ [Ru(C₃H₅NO₂S)(H₂O)₃]⁺ + 3 H₂O", "known_error": "Against 553 binding constants that were measured, or follow from measured constants, ωB97M-V's values with no outer waters were 9.3 powers of ten off on average (185% of their mean size), with a mean error of +9.3. The other methods' average misses were: PBE0-D3(BJ) 10.0, r²SCAN-D4 10.1, LC-ωPBE-D3(BJ) 10.4, CCSD(T) 9.1 (on 188). Between like-charged cases that differ only in the ion or the ligand, the 2741 changes were off by 121% of their measured mean size, and 93% of the 1754 of a power of ten or more had the right sign. Within one oxidation state, the 2708 changes were off by 120% of their measured mean size, and 93% of the 1736 of a power of ten or more had the right sign. The check of ωB97M-V, whose marks were 2 powers of ten, 50% and 85%, was missed. For the 172 with a ligand that we class, like this one, as binding by two donors, the mean error was +9.8, with a standard deviation of 4.6. For the 22 with this case's charges, the mean error was +14.4, with a standard deviation of 6.3. For the 2 with this ligand, the mean error was +17.9. Too few have this ion to give an error for those.", "log₁₀ K of binding": {"ωB97M-V": 60.3, "PBE0-D3(BJ)": 65.0, "r²SCAN-D4": 65.1, "LC-ωPBE-D3(BJ)": 62.9}, "agreement": "The 4 methods agree in sign, and span 4.8, or 8% of ωB97M-V's value. They share the structures and the model of the water, whose errors aren't in that spread.", "in_another_continuum": {"ωB97M-V in C-PCM": 72.5}}], "free_energy's_parts_kJ_per_mol": {"ωB97M-V energy in a vacuum": -2598.4, "ωB97M-V SMD solvation": 2307.2, "B3LYP-D4 nuclear motion, with spin and symmetry": -53.3, "total with no outer waters": -344.5, "ωB97M-V change to the model with outer waters": 177.2, "total with 12 outer waters": -167.2}, "species": [{"species": "[Ru(H₂O)₆]³⁺", "spin": "doublet", "spins_tried": ["doublet"], "ωB97M-V_⟨S²⟩": 0.752, "coordination_number": 6, "shape": "octahedral", "bonds_to_the_centre": [{"donor": "H₂O", "B3LYP-D4_lengths_Å": [2.025, 2.026, 2.033, 2.034, 2.084, 2.084], "ωB97M-V_bond_orders": [0.41, 0.41, 0.41, 0.41, 0.35, 0.35]}], "ωB97M-V_charges_e": {"Ru": 1.47, "H₂O, on average": 0.26}, "ωB97M-V_spin_on_the_centre": 0.92, "most_positive_proton": {"on": "O", "ωB97M-V_charge_e": 0.459, "B3LYP-D4_bond_length_Å": 0.975}, "ωB97M-V_levels_eV": {"highest filled": -10.667, "lowest empty": -1.834}, "ωB97M-V_dipole_D": 0.03, "ωB97M-V_SMD_solvation_energy_kJ_per_mol": -1990.6, "B3LYP-D4_zero_point_energy_kJ_per_mol": 409.2, "symmetry_number": 24, "searched": {"relaxations by the learned potential": 396, "constitutions ranked by DFT": 6, "forms that DFT began to relax": 10}, "its_clusters_with_outer_waters": [{"hydrogen_bonds_given_to_the_outer_waters": 12, "hydrogen_bonds_taken_from_them": 2, "ωB97M-V_charge_on_them_e": 0.99, "B3LYP-D4_bonds_to_the_centre_Å": {"H₂O": [2.018, 2.02, 2.039, 2.05, 2.105, 2.11]}, "ωB97M-V_chemical_potential_less_that_with_no_outer_waters_kJ_per_mol": -108.7}, {"hydrogen_bonds_given_to_the_outer_waters": 12, "hydrogen_bonds_taken_from_them": 2, "ωB97M-V_charge_on_them_e": 0.98, "B3LYP-D4_bonds_to_the_centre_Å": {"H₂O": [2.026, 2.027, 2.041, 2.057, 2.096, 2.103]}, "ωB97M-V_chemical_potential_less_that_with_no_outer_waters_kJ_per_mol": -104.3}, {"hydrogen_bonds_given_to_the_outer_waters": 12, "hydrogen_bonds_taken_from_them": 2, "ωB97M-V_charge_on_them_e": 1.02, "B3LYP-D4_bonds_to_the_centre_Å": {"H₂O": [2.021, 2.027, 2.031, 2.058, 2.094, 2.121]}, "ωB97M-V_chemical_potential_less_that_with_no_outer_waters_kJ_per_mol": -104.6}]}, {"species": "C₃H₅NO₂S²⁻", "spin": "singlet", "most_positive_proton": {"on": "N", "ωB97M-V_charge_e": 0.281, "B3LYP-D4_bond_length_Å": 1.023}, "ωB97M-V_most_negative_donor's_charge_e": -0.82, "ωB97M-V_levels_eV": {"highest filled": -6.963, "lowest empty": 1.142}, "ωB97M-V_dipole_D": 2.19, "ωB97M-V_SMD_solvation_energy_kJ_per_mol": -797.3, "B3LYP-D4_zero_point_energy_kJ_per_mol": 223.6, "symmetry_number": 1, "searched": {"relaxations by the learned potential": 176, "constitutions ranked by DFT": 1, "forms that DFT began to relax": 3}, "its_clusters_with_outer_waters": [{"hydrogen_bonds_given_to_the_outer_waters": 0, "hydrogen_bonds_taken_from_them": 9, "ωB97M-V_charge_on_them_e": -0.79, "ωB97M-V_chemical_potential_less_that_with_no_outer_waters_kJ_per_mol": -64.3}, {"hydrogen_bonds_given_to_the_outer_waters": 0, "hydrogen_bonds_taken_from_them": 9, "ωB97M-V_charge_on_them_e": -0.76, "ωB97M-V_chemical_potential_less_that_with_no_outer_waters_kJ_per_mol": -60.7}, {"hydrogen_bonds_given_to_the_outer_waters": 0, "hydrogen_bonds_taken_from_them": 8, "ωB97M-V_charge_on_them_e": -0.76, "ωB97M-V_chemical_potential_less_that_with_no_outer_waters_kJ_per_mol": -59.5}]}, {"species": "[Ru(C₃H₅NO₂S)(H₂O)₃]⁺", "spin": "doublet", "spins_tried": ["doublet"], "ωB97M-V_⟨S²⟩": 0.755, "coordination_number": 6, "shape": "octahedral", "opposite_each_other": ["H₂O and amine N of C₃H₅NO₂S", "H₂O and carboxyl O of C₃H₅NO₂S", "H₂O and thiol S of C₃H₅NO₂S"], "bonds_to_the_centre": [{"donor": "carboxyl O of C₃H₅NO₂S", "B3LYP-D4_lengths_Å": [2.042], "ωB97M-V_bond_orders": [0.44]}, {"donor": "amine N of C₃H₅NO₂S", "B3LYP-D4_lengths_Å": [2.074], "ωB97M-V_bond_orders": [0.47]}, {"donor": "thiol S of C₃H₅NO₂S", "B3LYP-D4_lengths_Å": [2.243], "ωB97M-V_bond_orders": [1.04]}, {"donor": "H₂O", "B3LYP-D4_lengths_Å": [2.139, 2.161, 2.183], "ωB97M-V_bond_orders": [0.28, 0.25, 0.21]}], "ωB97M-V_charges_e": {"Ru": 1.05, "C₃H₅NO₂S": -0.57, "H₂O, on average": 0.17}, "ωB97M-V_spin_on_the_centre": 0.79, "most_positive_proton": {"on": "O", "ωB97M-V_charge_e": 0.443, "B3LYP-D4_bond_length_Å": 0.972}, "ωB97M-V_levels_eV": {"highest filled": -8.491, "lowest empty": -0.912}, "ωB97M-V_dipole_D": 16.19, "ωB97M-V_SMD_solvation_energy_kJ_per_mol": -388.2, "B3LYP-D4_zero_point_energy_kJ_per_mol": 438.4, "symmetry_number": 1, "searched": {"relaxations by the learned potential": 440, "constitutions ranked by DFT": 53, "forms that DFT began to relax": 18}, "B3LYP-D4_harmonic_wavenumbers_cm⁻¹": "28i 86 110 123 138 146 150 156 160 171 217 254 292 313 336 369 377 392 410 436 467 497 548 563 605 648 655 696 746 752 792 816 863 918 958 1034 1115 1153 1164 1257 1316 1327 1381 1422 1583 1595 1601 1603 1679 3067 3108 3135 3453 3517 3726 3730 3734 3800 3807 3807", "B3LYP-D4_atoms_Å": "Ru 0.000 0.000 0.000; N 0.814 -1.270 1.423; C 1.857 -0.407 2.043; C 2.937 -0.156 0.985; S 2.134 0.329 -0.605; C 1.161 0.911 2.413; O 0.228 1.269 1.583; O 1.498 1.573 3.395; H 1.234 -2.129 1.051; H 0.128 -1.566 2.126; H 2.291 -0.869 2.940; H 3.629 0.633 1.308; H 3.514 -1.078 0.821; O -2.045 -0.392 0.656; O -0.891 1.445 -1.336; O -0.387 -1.386 -1.583; H -2.720 0.154 0.220; H -2.196 -0.290 1.611; H -0.567 2.355 -1.232; H -0.795 1.241 -2.282; H -1.335 -1.566 -1.708; H 0.033 -2.256 -1.481", "its_clusters_with_outer_waters": [{"hydrogen_bonds_given_to_the_outer_waters": 8, "hydrogen_bonds_taken_from_them": 5, "ωB97M-V_charge_on_them_e": 0.26, "B3LYP-D4_bonds_to_the_centre_Å": {"carboxyl O of C₃H₅NO₂S": [2.064], "amine N of C₃H₅NO₂S": [2.08], "thiol S of C₃H₅NO₂S": [2.244], "H₂O": [2.12, 2.173, 2.219]}, "ωB97M-V_chemical_potential_less_that_with_no_outer_waters_kJ_per_mol": -17.3}], "the_first_cluster's_B3LYP-D4_atoms_Å": "Ru 0.000 0.000 0.000; N 0.903 -1.186 1.451; C 1.987 -0.301 1.949; C 3.001 -0.106 0.817; S 2.098 0.296 -0.739; C 1.334 1.038 2.290; O 0.340 1.352 1.522; O 1.761 1.762 3.197; H 1.306 -2.078 1.123; H 0.268 -1.391 2.235; H 2.476 -0.716 2.842; H 3.710 0.698 1.057; H 3.569 -1.035 0.665; O -2.054 -0.334 0.769; O -0.958 1.412 -1.345; O -0.494 -1.442 -1.473; H -2.638 -0.435 -0.016; H -2.414 0.468 1.247; H -1.068 2.266 -0.866; H -0.451 1.602 -2.187; H -1.427 -1.306 -1.762; H -0.405 -2.408 -1.211; O 0.858 -0.943 -3.873; H 0.407 -1.201 -3.037; H 0.351 -1.379 -4.575; O -1.177 3.365 0.573; H -0.948 4.306 0.607; H -0.467 2.883 1.057; O -1.819 1.305 4.426; H -2.299 1.492 3.591; H -1.189 2.058 4.506; O 0.008 3.422 4.470; H 0.673 2.928 3.930; H -0.323 4.120 3.884; O -1.913 -4.770 1.079; H -2.738 -5.150 0.741; H -2.186 -3.954 1.571; O -2.529 -2.473 2.420; H -2.418 -1.714 1.797; H -3.451 -2.430 2.718; O -2.993 1.859 1.946; H -2.494 2.567 1.473; H -3.934 2.050 1.815; O 0.407 1.736 -3.599; H -0.143 2.073 -4.322; H 0.581 0.786 -3.822; O -2.988 -0.410 -1.812; H -3.757 -0.410 -2.401; H -2.546 0.461 -1.906; O -0.225 -3.982 -0.843; H -0.885 -4.300 -0.164; H -0.313 -4.574 -1.605; O -0.627 -1.191 4.064; H -1.344 -1.701 3.634; H -1.008 -0.289 4.186; O 2.197 -3.642 0.401; H 1.367 -3.891 -0.068; H 2.324 -4.332 1.069"}], "run_times": ["a search by a learned potential (OrbMol-v2, with a cheap continuum), with single points by B3LYP-D4 in C-PCM water in PySCF, 4 runs (3 to 19 atoms): 18 to 195 s each on 8 vCPUs (AMD EPYC).", "relaxation of the likeliest forms by B3LYP-D4 in C-PCM water, in PySCF, 2 runs (19 atoms): 747 to 863 s each on 8 vCPUs (AMD EPYC).", "a search by a learned potential (OrbMol-v2, with a cheap continuum), with single points and forces by B3LYP-D4 in C-PCM water in PySCF (19 atoms): 160 s on 8 vCPUs (Intel Xeon).", "relaxation of the likeliest forms by B3LYP-D4 in C-PCM water, in PySCF, 2 runs (3 to 12 atoms): 17 to 142 s each on 4 vCPUs (AMD EPYC).", "vibrations by B3LYP-D4 in C-PCM water, in PySCF, 2 runs (3 to 12 atoms): 5 to 234 s each on 4 vCPUs (AMD EPYC).", "def2-TZVPD single points in PySCF, in four functionals in SMD water, and in ωB97M-V also in C-PCM and a vacuum, 13 runs (3 to 25 atoms): 11 to 1,557 s each on 4 vCPUs (AMD EPYC, Intel Xeon).", "vibrations by B3LYP-D4 in C-PCM water, in PySCF, 2 runs (19 to 22 atoms): 388 to 652 s each on 16 vCPUs (AMD EPYC).", "a search of outer waters by a learned potential (OrbMol-v2, with a cheap continuum), 7 runs (48 to 58 atoms): 552 to 1,288 s each on 32 vCPUs (AMD EPYC, Intel Xeon).", "relaxation with outer waters by B3LYP-D4 in C-PCM water, in PySCF, 6 runs (48 to 55 atoms): 673 to 1,447 s each on 16 vCPUs (AMD EPYC, Intel Xeon).", "vibrations with outer waters by B3LYP-D4 in C-PCM water, in PySCF, 19 runs (48 to 58 atoms): 1,053 to 3,339 s each on 32 vCPUs (AMD EPYC, Intel Xeon).", "def2-TZVPD single points in PySCF, in three functionals in SMD water, 6 runs (48 to 55 atoms): 731 to 2,246 s each on 16 vCPUs (AMD EPYC, Intel Xeon).", "a search by a learned potential (OrbMol-v2, with a cheap continuum), with single points and forces by B3LYP-D4 in C-PCM water in PySCF, 2 runs (28 atoms): 1,266 to 1,461 s each on 16 vCPUs (AMD EPYC).", "relaxation of the likeliest forms by B3LYP-D4 in C-PCM water, in PySCF, 2 runs (25 atoms): 1,764 to 2,241 s each on 16 vCPUs (AMD EPYC).", "relaxation with outer waters by B3LYP-D4 in C-PCM water, in PySCF (58 atoms): 1,254 s on 32 vCPUs (AMD EPYC).", "def2-TZVPD single points in PySCF, in three functionals in SMD water (58 atoms): 1,560 s on 32 vCPUs (AMD EPYC)."]}